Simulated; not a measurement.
{"formula": "Rb3AuPo", "space_group": "P6_3/m", "property": "optical response and colour of a metal", "method": {"name": "r²SCAN+rVV10", "program": "dft", "known_error": "In our tests on 21 metals, its reflectance near 633 nm missed the measured one by 4 percentage points in the median, but by 19 to 28 in copper, TiN and AuAl₂, and in an earlier test by 38 in VN."}, "notes": ["The spectrum is that of independent particles, without local fields or spin–orbit coupling. The free electrons' damping isn't calculated, but taken as 0.1 eV. The transitions between bands are smeared by 0.1 eV, and their lifetimes, which would smooth peaks and dips, are left out.", "A reflectance is a flat surface's at normal incidence, and the colour is that of its mirror reflection in daylight. They and ε are means over polarisations. The film is free-standing and has that mean ε, and the sunlight is AM1.5G. The sphere is far smaller than the wavelength, and a value for a range is a mean over photon energy. The dip is the lowest clear local minimum from 390 to 750 nm, and its place is only rough.", "The lowest plasmon is taken as the first energy at which ε₁ rises through zero with an ε₂ under 2, or under 5 if that zero is sharp. The strongest peak of energy loss can lie far higher.", "The remaining notes are on the crystal's structure and ground state.", "Nearly all the compounds of Po from which the hull is built are copies of like elements' compounds, so a missing competing phase is likelier than usual."], "caution": "Some of these results are doubtful; see the notes after them.", "structure": {"cell": {"a": 9.648, "c": 5.344}, "sites": [["Rb", "6h", 0.3764, 0.0814, 0.25], ["Au", "2a", 0, 0, 0.25], ["Po", "2c", "1/3", "2/3", 0.25]], "relaxed_in": "r²SCAN+rVV10", "starting_structure": "a guess, made by putting other elements into another crystal's structure, with its cell estimated from like compounds, by learned potentials and a fit to DFT's volumes"}, "values": {"unscreened_plasma_energy_of_free_electrons_eV": 2.31, "least_unscreened_plasma_energy_over_polarisations_eV": 0.75, "polarisation_of_plasmon_and_onset": "along c", "lowest_plasmon_eV": 1.92, "interband_onset_eV": null, "width_of_clear_window_above_plasmon_eV": 0.86, "reflectance_percent": {"450 nm": 16, "550 nm": 13, "633 nm": 12, "650 nm": 20}, "permittivity_at_633_nm": {"ε1": 2.9, "ε2": 0.74}, "dip_in_reflectance": {"wavelength_nm": 610, "reflectance_percent": 10}, "interband_ε2": {"0.5 eV": 8.5, "0.75 eV": 0.12, "1 eV": 0.06, "1.25 eV": 0.04, "1.5 eV": 0.21, "2 eV": 0.58, "3 eV": 3.3, "5 eV": 5.7}, "colour_CIELAB": {"L*": 42, "a*": 1, "b*": -8, "C*": 8}, "sunlight_absorbed_by_an_opaque_piece_percent": 70, "daylight_through_a_10_nm_film_percent": 87, "width_of_hyperbolic_range_eV": 1.1, "absorption_of_a_small_sphere_in_water_um2_per_um3": {"400 to 700 nm": 6.9, "700 to 1350 nm": 17}, "mean_interband_ε2_from_800_to_2500_nm": 0.67}, "ground_state": {"method": "r²SCAN+rVV10", "program": "dft", "energy_above_hull_meV_per_atom": 16, "magnetic_order": "none"}, "notes_on_the_results": {"notes": ["The free electrons' plasma energy is 2.31 eV (0.7 across c and 3.9 along c). The plasmon is given for light polarised along c, where the crystal conducts best. With the transitions between bands, the lowest plasmon lies at 1.92 eV, where that polarisation's ε₁ rises through zero and ε₂, with the free electrons' part, is 0.31. By axis, the lowest plasmons are: 0.76 eV (a zero at 0.13 eV is too damped) across c and 1.92 eV along c.", "Up to 8 eV, the mean ε₂ of the transitions between bands has local peaks of 1.5 at 1.7 eV, 3.6 at 3.1 eV, 6.8 at 4.4 eV and 3.2 at 6.0 eV. For light polarised along c, the ε₂ of the transitions between bands is already over 1 at 0.3 eV, the lowest energy that is looked at, so no onset is given. But it falls under 1 higher up. Counting only energies below 5 eV, it stays there longest from 0.53 eV, and that stretch ends at 2.79 eV. It stays under 1 from the plasmon up to 2.79 eV, which is a clear window of 0.86 eV.", "At 633 nm, depending on the polarisation, it reflects 13% across c and 10% along c, a contrast of 2 points by the unrounded values.", "Between 0.5 and 5 eV, a small sphere of it in water absorbs with its most prominent peak at 1.51 eV, where its cross-section for each volume is 114 μm² per μm³ and ε is −3.5 + 0.47i for the polarisation that absorbs most. The sphere's plasmon needs ε₁ near −3.5 and a small ε₂.", "From 0.78 eV to 1.88 eV the crystal is hyperbolic: ε₁ is negative for one polarisation and positive for another, and in both larger in size than ε₂. The loss matters least at 1.14 eV, where ε is 3.4 + 0.07i across c and −9.5 + 1.0i along c. Its lower end is set by the positive ε₁, and just beyond it ε is 0.11 + 0.22i across c. Its upper end is set by the negative ε₁, and just beyond it ε is −0.23 + 0.30i along c.", "r²SCAN+rVV10 puts the filled d bands of Au too high, so any transitions from them begin too low, in a true metal by some tenths of an eV. Its free electrons move almost only along one direction. Such a metal often opens a gap by a Peierls distortion, which needs a larger cell or less symmetry than the relaxation allows.", "The remaining notes are on the crystal's structure and ground state.", "The crystal's relaxation began in space group P2_1/m with 10 atoms in the primitive cell, and ended within 0.03 Å of the higher symmetry of space group P6_3/m."]}, "run_times": {"this_property": ["r²SCAN+rVV10 single point with independent-particle optics (10 atoms, 144 k-points, 112 empty bands, k·p interpolation between the k-points): 51 min on 16 vCPUs (Intel Xeon)."]}}